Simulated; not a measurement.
{"formula": "Rb2ZnBiH", "space_group": "P2_1/m", "property": "orbital make-up of the electronic states", "method": {"name": "r²SCAN+rVV10, with Löwdin's projections of the states", "program": "our DFT code", "known_error": "In our tests on 61 crystals, our DFT code and VASP agreed within 0.05 eV on a centre and 1 point on a share nine times in ten, but another choice of orbitals often changes a share by 10 to 60% of itself, and typically moves a centre by 0.1 eV, or by 0.3 for an early metal's d and 0.7 for a metal's p."}, "notes": ["Our DFT code projects the states on free atoms' orbitals, made orthogonal by Löwdin's method, and our own script averages over energy, so counts and shares are approximate.", "A shell's centre is the mean energy of the middle 80% of its filled states, over all its element's atoms, and its marks are the means around their 10% and 90% points. Its count includes its share of the bonds, so a formally empty shell has one too.", "In our tests against measurement (in arXiv:1505.05245 and arXiv:2007.11150), r²SCAN put the d states of Zn and Cd 1.6 to 3.2 eV too high.", "Energies are from the valence-band top, and states are counted down to −12 eV, or −17 for Rb 4p, Zn 3d, Bi 6s and Bi 6p. A shell may have gaps between its marks, so its centre is a mean and needn't be a level. Weight in a distant band can pull a mark far out, and the centre too.", "The shares of the highest filled and the lowest empty state are means over any states that are degenerate with them. Those within 0.3 eV can differ, since a flatter band nearby can outweigh that state.", "These states are calculated without spin–orbit coupling, which would split Bi 6p and Rb 4p.", "The remaining notes are on the crystal's structure and ground state.", "Without spin–orbit coupling, the gap in r²SCAN+rVV10 of a compound of Pb, Bi or Po can be far wider than the real one, as it is in PbTe and Bi₂Te₃.", "With spin–orbit coupling a gap in r²SCAN+rVV10 is usually too narrow, so it needn't be nearer the real one than the gap without."], "caution": "Some of these results are doubtful; see the notes after them.", "values": {"filled_shells": {"Rb 4p": {"electrons_per_atom": 6.0, "centre_eV": -11.91, "lower_mark_eV": -12.1, "upper_mark_eV": -11.8}, "Zn 3d": {"electrons_per_atom": 10.0, "centre_eV": -6.9, "lower_mark_eV": -7.2, "upper_mark_eV": -6.7}, "Bi 6s": {"electrons_per_atom": 1.8, "centre_eV": -9.79, "lower_mark_eV": -10.2, "upper_mark_eV": -7.6}, "Bi 6p": {"electrons_per_atom": 4.6, "centre_eV": -0.91, "lower_mark_eV": -3.0, "upper_mark_eV": -0.2}, "H 1s": {"electrons_per_atom": 1.6, "centre_eV": -3.68, "lower_mark_eV": -6.2, "upper_mark_eV": -1.0}}, "shares_within_0.3_eV_of_the_valence_band_top_percent": {"Bi 6p": 90, "Zn 3d": 1, "the rest": 9}, "shares_within_0.3_eV_of_the_conduction_band_bottom_percent": {"Bi 6s": 10, "Bi 6p": 6, "H 1s": 2, "the rest": 81}, "shares_of_the_highest_filled_state_percent": {"Bi 6p": 89, "Zn 3d": 2, "the rest": 10}, "shares_of_the_lowest_empty_state_percent": {"Bi 6s": 13, "Bi 6p": 7, "the rest": 79}}, "structure": {"cell": {"a": 7.374, "b": 4.573, "c": 10.222, "beta": 108.92}, "sites": [["Rb", "2e", 0.2013, 0.25, 0.4014], ["Rb", "2e", 0.2149, 0.25, 0.9614], ["Zn", "2e", 0.5502, 0.25, 0.7646], ["Bi", "2e", 0.6528, 0.25, 0.2861], ["H", "2e", 0.7904, 0.25, 0.8287]], "relaxed_in": "r²SCAN+rVV10", "starting_structure": "a calculated one from the Alexandria database"}, "ground_state": {"method": "r²SCAN+rVV10", "program": "our DFT code", "energy_above_hull_meV_per_atom": 27, "magnetic_order": "none"}, "notes_on_the_results": {"notes": ["The highest energy at which Rb 4p holds most of the states is −11.69 eV, and the next band begins 1.55 eV above that.", "The rest of the states lies in shells that aren't named, such as most elements' outer s, or in no orbital, as between the atoms. At the conduction-band bottom it is so large that the named shells are a poor description. Most metals' empty p shells aren't projected on, so their neighbours' counts and shares take in part of that weight."]}, "run_times": {"this_property": ["Our DFT code, r²SCAN+rVV10 single point with density of states (10 atoms, 72 k-points, 576-point k-mesh for the density of states): 39 s on 16 vCPUs (Intel Xeon)."]}}